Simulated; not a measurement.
{"formula": "SnVO2", "space_group": "C2/m", "property": "relaxed structure and formation energy", "method": {"name": "r²SCAN+U (U = 1 eV on V)", "program": "dft", "known_error": "On oxides and halides with a U in our tests, it missed measured formation enthalpies by 0.03 eV per atom and volumes by 1% on average. Its competing phases and elements may have used one too. Put on one zero, their energies agreed within 0.13 meV per atom in nine of ten, but about one magnetic run in fifty ended in another state."}, "notes": ["A learned potential took the relaxation's first steps, and DFT finished it. No distortion of lower symmetry was looked for, except any that an order of spins or orbitals brings, so the crystal may be unstable against one.", "The values with spin–orbit coupling rest on a further run, with no atom moved and the spins started along c. All the others leave it out.", "The hull is built from a list of measured and predicted phases of these elements, in the same method. Most of those were relaxed by a learned potential and then loosely by DFT, which in a few left the potential's cell as it was.", "The energies of the metals with a U, and of O₂, F₂ and Cl₂, each have a shift that is fitted to measured formation enthalpies.", "The states at the Fermi level are averaged over about 0.1 eV.", "The formation energy is relative to grey Sn, V's fitted energy and O₂'s fitted energy.", "Our list of phases has no other structure of this formula, so none was compared.", "r²SCAN+U can choose the wrong magnetic order, or give one to a crystal that really has none.", "With a U, an order of the d orbitals can distort a crystal far more than it really does."], "caution": "Some of these results are doubtful; see the notes after them.", "values": {"formation_energy_eV_per_atom": -1.831, "energy_above_hull_meV_per_atom": 111, "band_gap_eV": 0.0, "states_at_fermi_level_per_eV_per_atom": 0.11, "unenhanced_sommerfeld_coefficient_mJ_per_K2_per_mol_of_atoms": 0.26, "density_g_per_cm3": 6.14, "volume_Å3_per_atom": 13.63, "magnetic_order": "antiferromagnetic", "kind_of_order_is_decided_in_this_method": false, "net_moment_μB_per_formula_unit": 0.0, "formation_energy_with_spin_orbit_eV_per_atom": -1.827, "band_gap_with_spin_orbit_eV": 0.0, "states_at_fermi_level_with_spin_orbit_per_eV_per_atom": 0.11, "dimensions_of_bonding": 3, "is_polar": false, "nearest_neighbours_Å": {"V–O": 2.02, "Sn–O": 2.29}, "neighbours": {"Sn": "2 O at 2.29 Å (180° apart) and 6 Sn (2 at 3.03 and 4 at 3.12 Å)", "V": "6 O (4 at 2.02 and 2 at 2.11 Å) [VO₆ octahedron, angles 82 to 98°]", "O": "3 V (2 at 2.02 and 1 at 2.11 Å) and 1 Sn at 2.29 Å"}, "shortest_distances_of_other_pairs_Å": {"V–V": 3.03, "Sn–V": 3.73}, "lowest_mixture_of_other_formulas": [{"formula": "V2O3", "space_group": "C2/c", "share_of_atoms": 0.625, "formation_energy_eV_per_atom": -2.517, "structure_is_from": "the Materials Project"}, {"formula": "SnO2", "space_group": "P4_2/mnm", "share_of_atoms": 0.188, "formation_energy_eV_per_atom": -1.968, "structure_is_from": "the Materials Project"}, {"formula": "Sn", "share_of_atoms": 0.188}], "energy_above_that_mixture_meV_per_atom": 111}, "structure": {"cell": {"a": 5.449, "b": 3.032, "c": 6.816, "beta": 104.53}, "sites": [["Sn", "2a", 0, 0, 0], ["V", "2d", 0, 0.5, 0.5], ["O", "4i", 0.1125, 0, 0.347]], "relaxed_in": "r²SCAN+U (U = 1 eV on V)", "before_relaxation": {"source": "a calculated one from the Alexandria database", "space_group": "R-3m", "cell": {"a": 3.134, "c": 20.155}, "sites": [["Sn", "3a", 0, 0, 0], ["V", "3b", 0, 0, 0.5], ["O", "6c", 0, 0, 0.1158]]}}, "notes_on_the_results": {"notes": ["The crystal's relaxation began in space group R-3m with 4 atoms in the primitive cell, and didn't keep that symmetry.", "Through its 6 O, V shares edges with 6 V. That count leaves out Sn.", "The magnetic order is undecided, since the lowest states are too close to rank with confidence.", "Occupations of the d shells' natural orbitals, out of 1 for each spin, with U = 1 eV on V: V, majority 0.98, 0.97, 0.28, 0.22, 0.14 and minority 0.23, 0.20, 0.10, 0.07, 0.06.", "The electrons with a U may settle in several states, and this is the lowest that a search found in this cell. The orbitals with a U have less symmetry than the starting structure, and the atoms were free to follow.", "Its electrons could fill whole bands, but these overlap the next by at least 1.70 eV.", "The crystal comes out as a metal with its U, which suits insulators: a U favours moments, and an order of charges or orbitals that would open a gap can be missed."]}, "run_times": {"relaxation_and_ground_state": ["The learned potential PET-OMat, first guess at the structure, which DFT may not use (4 atoms): 7 s on 4 vCPUs (AMD EPYC).", "r²SCAN+U single point, 12 runs: from 4 s (4 atoms, 578 k-points, light settings) to 17 s (4 atoms, 1,600 k-points, spin-polarised, light settings) on 4 vCPUs, summing to 96 s.", "r²SCAN+U single point, 9 runs (spin-polarised): from 10 s (8 atoms, 392 k-points, light settings) to 68 s (16 atoms, 400 k-points, light settings) on 16 vCPUs, summing to 3.5 min.", "r²SCAN+U search for the lowest filling of the orbitals, 3 runs (spin-polarised, light settings): from 6 s (8 atoms, 25 k-points) to 19 s (4 atoms, 49 k-points) on 4 vCPUs, summing to 36 s.", "r²SCAN+U relaxation (4 atoms, 722 k-points, spin-polarised, 6 steps): 37 s on 4 vCPUs (AMD EPYC 7R43).", "r²SCAN+U relaxation, 2 runs (spin-polarised): 5 s (4 atoms, 4,624 k-points, 5 steps) and 5 s (8 atoms, 384 k-points, 7 steps) on one H100 GPU.", "r²SCAN+U relaxation, 3 runs (spin-polarised): from 14 s (4 atoms, 720 k-points, 7 steps) to 48 s (8 atoms, 864 k-points, 6 steps) on 16 vCPUs, summing to 86 s.", "r²SCAN+U single point with band energies (8 atoms, 864 k-points, bands at 514 k-points, spin-polarised): 20 s on 16 vCPUs (AMD EPYC).", "r²SCAN+U single point with density of states (8 atoms, 200 k-points, 1,600-point k-mesh for the density of states, spin-polarised): 11 s on 16 vCPUs (AMD EPYC).", "r²SCAN+U+SOC single point with density of states (8 atoms, 200 k-points, 1,600-point k-mesh for the density of states): 1.7 min on 16 vCPUs (AMD EPYC).", "Together these used 2.1 vCPU-hours and 10 s of an H100."]}}